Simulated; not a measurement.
{"formula": "RbHgNpTe3", "space_group": "Cmcm", "property": "refractive index and optical absorption", "method": {"name": "r²SCAN+rVV10 by independent particles, moved to HSE06's gap, without excitons, local fields, phonons or spin–orbit coupling", "program": "dft", "known_error": "We have no test on magnets, and in our tests on 54 other crystals with direct gaps over 1.2 eV, it missed the refractive index measured below the gap by 3% on average."}, "notes": ["Spin–orbit coupling, which is left out, splits a partly filled f shell, and may change the gap and this spectrum markedly.", "The onsets share the error of HSE06's gap. We have no test on such magnets, and in our tests on four magnetic dioxides of actinides HSE06 missed the measured gap by 0.3 eV on average.", "The remaining notes are on the crystal's structure and ground state.", "A partly filled 5f shell has several states in r²SCAN, and a calculation can end in one that is up to 0.1 eV per atom above the lowest, with another gap and another ranking of the magnetic orders.", "The ground state's moments on neptunium are the spins alone, without the orbital moments that spin–orbit coupling brings. The real moments on neptunium, and their order, may be quite different, or they may vanish.", "The ground state's two gaps alone don't show whether spin–orbit coupling has inverted the bands.", "With moments on an open 5f shell, the gap in r²SCAN+rVV10 was typically one to two thirds of HSE06's in our tests, both without spin–orbit coupling, which may narrow them.", "With spin–orbit coupling a gap in r²SCAN+rVV10 is usually too narrow, unless the bands are inverted, so it needn't be nearer the real one than the gap without.", "r²SCAN+rVV10 can choose the wrong magnetic order, or give one to a crystal that really has none."], "caution": "Some of these results are doubtful; see the notes after them.", "values": {"refractive_index_at_long_wavelengths": 2.71, "electronic_permittivity": 7.35, "refractive_index_at_589_nm": 3.21, "refractive_index_at_589_nm_by_polarisation": {"along a": 3.6, "along b": 2.82, "along c": 3.22}, "birefringence_at_long_wavelengths": 0.253, "birefringence_at_589_nm": 0.78, "abbe_number": null, "onset_of_direct_absorption_at_1_per_μm_eV": 1.87, "onset_above_band_gap_eV": 0.65, "onset_of_direct_absorption_at_10_per_μm_eV": 2.08, "direct_absorption_at_589_nm_per_μm": 11, "efficiency_of_an_ideal_solar_cell_0.5_μm_thick_by_direct_absorption_percent": 20.0}, "structure": {"cell": {"a": 4.56, "b": 15.909, "c": 11.896}, "sites": [["Rb", "4c", 0, 0.2473, 0.25], ["Hg", "4c", 0, 0.5418, 0.25], ["Np", "4a", 0, 0, 0], ["Te", "4c", 0, 0.9274, 0.25], ["Te", "8f", 0, 0.3659, 0.5504]], "relaxed_in": "r²SCAN+rVV10", "starting_structure": "a calculated one from the Open Quantum Materials Database"}, "ground_state": {"method": "r²SCAN+rVV10", "program": "dft", "energy_above_hull_meV_per_atom": 0, "magnetic_order": "ferromagnetic", "kind_of_order_is_decided_in_this_method": false}, "notes_on_the_results": {"notes": ["Every transition is moved up by 0.68 eV, which makes the least direct gap 1.21 eV, as in HSE06. That is also its band gap.", "The transition across r²SCAN+rVV10's least direct gap, at Γ, is weak: its Kane energy 2|p|²/m is 0.29 eV, as a mean over polarisations (0.00 along a, 0.00 along b and 0.87 along c). The first transition at that point whose mean Kane energy is 1 eV or more lies 0.92 eV higher.", "Direct absorption that is under 1 per μm, but can still matter in a thick piece, begins at the least direct gap of 1.21 eV.", "Some polarisation reaches 1 per μm at 1.54 eV, but from 1.57 to 1.84 eV none does, and only at 2.02 eV do they all. By axis, it is first reached at 1.85 eV along a, 2.02 eV along b and 1.54 eV along c. In between, the strongest absorption falls back to 0.71 per μm, at 1.76 eV.", "Up to 8 eV, the mean ε₂, smoothed by 0.1 eV, has peaks of 2.8 at 2.1 eV and 9.7 at 4.8 eV.", "Light of 589 nm lies above the direct gap, so the index there is the real part of a complex one, which we haven't tested and which can change fast with the wavelength. The mean index doesn't rise from 656 nm to 486, where it is 3.20 and 3.14, so it has no Abbe number.", "The mean indices, the absorption, its onsets and the efficiency are from n and k averaged over the three principal polarisations, whose permittivities are the eigenvalues of the complex tensor. The electronic permittivity is the mean of those eigenvalues in the static limit, and so needn't be the mean index squared. At 589 nm the three polarisations have indices of 2.82, 3.22 and 3.60, and coefficients 4πk/λ of 1.2, 1.4 and 32 per μm. Where the polarisations differ much, a real film or powder can be far from their mean, depending on its grains' size and orientation.", "Sunlight (AM1.5G) offers 39.4 mA/cm² above the band gap of 1.21 eV, of which a film 500 nm thick on a mirror, with no reflection at its front, absorbs 24.0. With only the radiative loss of a perfect absorber with that gap, a film's efficiency would be 20.0%. That is as uncertain as the absorption near the edge.", "The shift exceeds the gap that it corrects, so the strength of the absorption near the edge is uncertain. Where that absorption is strong, the index is uncertain too, even at long wavelengths. In a magnet one shift for all transitions is crude, and those within an ion's own shell, which colour many such crystals, are missing. With Np, spin–orbit coupling could lower the edge by anything from almost nothing to about 1.2 eV, and no value from this spectrum is corrected for that. If p, d or f levels of Hg, Np and Te form a band edge, spin–orbit coupling mixes them, which can brighten a weak or forbidden transition, though not one that parity forbids, and can shrink the spread between polarisations. r²SCAN+rVV10 misplaces the f levels of Np, so the transitions from or to them are unreliable.", "A weaker band lies below the main absorption, and the onset at 1 per μm may be either's.", "The remaining notes are on the crystal's structure and ground state.", "The crystal's relaxation began in space group P2_1/m with 12 atoms in the primitive cell, and ended within 0.03 Å of the higher symmetry of space group Cmcm.", "The magnetic order is undecided, since the lowest states are too close to rank with confidence.", "The gap depends on the order: in r²SCAN+rVV10 and on the same k-points, another state, with opposed spins and no net moment, has a gap that is 0.07 eV wider."]}, "run_times": {"this_property": ["HSE06 single point with band energies, 2 runs (12 atoms, 20 k-points, bands at 6 k-points, spin-polarised): 19 to 21 min each on 16 vCPUs (Intel Xeon).", "PBEsol+U single point, 2 runs (12 atoms, 8 k-points, spin-polarised): 22 s to 8.8 min each on 4 vCPUs (Intel Xeon).", "PBEsol+U search for the lowest filling of the orbitals (12 atoms, 8 k-points, spin-polarised, light settings): 8.4 min on 4 vCPUs (Intel Xeon).", "r²SCAN+rVV10 single point with independent-particle optics, 2 runs (12 atoms, 96 k-points, spin-polarised): 2.8 min (1 k-point for the optics, 45 empty bands) and 21 min (98 empty bands, k·p interpolation between the k-points) on 16 vCPUs (Intel Xeon).", "Together these used 18 vCPU-hours."]}}